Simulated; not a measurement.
{"formula": "Ga8Al3", "space_group": "C2/m", "property": "orbital make-up of the electronic states", "method": {"name": "r²SCAN, with Löwdin's projections of the states", "program": "our DFT code", "known_error": "In our tests on 61 crystals, our DFT code and VASP agreed within 0.05 eV on a centre and 1 point on a share nine times in ten, but another choice of orbitals often changes a share by 10 to 60% of itself, and typically moves a centre by 0.1 eV, or by 0.3 for an early metal's d and 0.7 for a metal's p."}, "notes": ["Our DFT code projects the states on free atoms' orbitals, made orthogonal by Löwdin's method, and our own script averages over energy, so counts and shares are approximate.", "A shell's centre is the mean energy of the middle 80% of its filled states, over all its element's atoms, and its marks are the means around their 10% and 90% points. Its count includes its share of the bonds, so a formally empty shell has one too.", "Energies are from the Fermi level, and states are counted down to −17 eV. A shell may have gaps between its marks, so its centre is a mean and needn't be a level. Weight in a distant band can pull a mark far out, and the centre too.", "Densities of states are of both spins, and are converged to about 5%, except beside narrow peaks and in dips. Those at the Fermi level are averaged over about 0.1 eV, so beside a steep edge they take in its tail.", "The rest of the states lies in shells that aren't named, such as most elements' outer s, or in no orbital, as between the atoms."], "values": {"filled_shells": {"Ga 4s": {"electrons_per_atom": 1.2, "centre_eV": -5.37, "lower_mark_eV": -10.4, "upper_mark_eV": -1.0}, "Ga 4p": {"electrons_per_atom": 1.9, "centre_eV": -4.58, "lower_mark_eV": -9.5, "upper_mark_eV": -0.8}, "Al 3p": {"electrons_per_atom": 1.8, "centre_eV": -4.83, "lower_mark_eV": -9.9, "upper_mark_eV": -0.9}}, "states_at_the_fermi_level_per_eV_per_atom": 0.37, "mean_states_per_eV_per_atom_in_ranges_from_the_fermi_level": {"−1.5 to 0 eV": 0.35, "−0.3 to 0 eV": 0.37, "0 to 0.3 eV": 0.37, "0 to 1.5 eV": 0.38}, "shares_at_the_fermi_level_percent": {"Ga 4p": 47, "Ga 4s": 24, "Al 3p": 17, "the rest": 13}, "states_at_the_fermi_level_per_eV_per_atom_of_its_element": {"Ga 4s": 0.12, "Ga 4p": 0.24, "Al 3p": 0.23}}, "structure": {"cell": {"a": 9.156, "b": 4.189, "c": 10.09, "beta": 103.66}, "sites": [["Ga", "4i", 0.1829, 0, 0.2738], ["Ga", "4i", 0.2725, 0, 0.9095], ["Ga", "4i", 0.3664, 0, 0.5462], ["Ga", "4i", 0.455, 0, 0.1818], ["Al", "2a", 0, 0, 0], ["Al", "4i", 0.092, 0, 0.6365]], "relaxed_in": "r²SCAN", "starting_structure": "a calculated one from the Alexandria database"}, "ground_state": {"method": "r²SCAN", "program": "our DFT code", "energy_above_hull_meV_per_atom": 126, "magnetic_order": "none"}, "notes_on_the_results": {"notes": ["Within 1.5 eV of the Fermi level the density of states, per eV and atom and averaged over about 0.1 eV, is highest (0.41) at the upper end of that range. Within 1.5 eV of the Fermi level it is lowest (0.34) at −1.30 eV."]}, "run_times": {"this_property": ["Our DFT code, r²SCAN single point with density of states (11 atoms, 324 k-points, 2,023-point k-mesh for the density of states): 35 s on 16 vCPUs (AMD EPYC)."]}}